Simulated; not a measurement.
{"material": "Pnma NiGe(011) on P4₂/mnm IrO₂(101)", "family": "joints between two conductors", "design": {"substrate": "IrO2", "film": "NiGe", "fit": 1}, "method": "One abrupt interface between two stoichiometric slabs in vacuum, at 0 K, with the film strained to the substrate. Each crystal was relaxed beforehand in r²SCAN+rVV10 in VASP. The learned potential PET-MAD ranked its faces and endings, and with D3 chose the arrangement, and but for a ferromagnet set the film's thinning and inner displacements and each slab's far face, which DFT holds as they are. r²SCAN+rVV10 in our DFT code (PAW, 480 eV, dipole correction) relaxed up to 6 Å on each side of the interface, and the same atoms of each slab alone, for up to three pairs of endings. The values are those of the pair with the highest work of separation less what its two cuts cost in the potential.", "check_against_measurements": {"summary": "The works were compared with published values for 30 pairs. The 6 pairs of solid elements, whose values rest on estimated surface energies, were 0.27 J/m² off (root mean square), but the 24 of a metal on a carbide, nitride or boride, mostly measured as liquid drops and then raised by 28% (the median by which the solid metals' calculated surface energies exceed their liquids' measured surface tensions), were 1.3 J/m² too high on average, and their differences hardly beat predicting none (1.15 against 1.26 J/m²). The work functions of 41 faces, nearly all of elements, were 0.31 eV off, and 0.11 eV too low on average. Works between other compounds, and the distance, are unchecked. About a fifth of the library was added after this comparison: most of its magnets, ordered alloys and semimetals, every crystal of over 24 atoms, and those with Pr, Nd or a noble gas.", "properties": {"work of separation": {"bar": "missed, with an error in a change of 1.18 J/m², against a bar of 0.45 and 1.44 for predicting no change", "least_change_taken_as_resolved": "1.45 J/m²"}, "contact potential": {"bar": "missed, with an error in a change of 0.41 eV, against a bar of 0.30 and 0.82 for predicting no change", "least_change_taken_as_resolved": "0.45 eV"}}}, "warnings": ["Nothing tests whether the two crystals would react, or whether this interface could be grown. Other faces, endings or oxygen contents can give very different values."], "substrate": {"formula": "IrO2", "space_group": "P4_2/mnm", "lattice_lengths_A": [4.47, 4.47, 3.159], "face": "(101)", "cells_in_the_ending": 1, "outer_planes_before_relaxing": "O₂, Ir₂ at 0.8 Å, O₂ at 1.6 Å, O₂ at 2.6 Å", "bare_work_function_eV": 5.38}, "film": {"formula": "NiGe", "space_group": "Pnma", "lattice_lengths_A": [5.315, 3.426, 5.777], "face": "(011)", "cells_in_the_ending": 1, "outer_planes_before_relaxing": "Ge₂, Ni₂ at 0.8 Å, Ni₂ at 1.2 Å, Ge₂ at 2.0 Å", "bare_work_function_eV": 4.76}, "fit": "2 cells of NiGe(011) on 3 of IrO₂(101), with [100] along [10-1], in 73.4 Å² and 154 atoms; the film is strained by +3.0% and −0.2% in the plane and −1.6% along its normal", "values": {"work_of_separation_J_per_m2": 1.78, "shortest_distance_across_A": 1.8, "contact_potential_eV": -0.62}, "standard_errors": {}, "definitions": {"work_of_separation_J_per_m2": "The energy to part the interface into two relaxed slabs, with the film still strained.", "shortest_distance_across_A": "The shortest distance between an atom of the substrate and one of the film.", "contact_potential_eV": "The film's work function less the substrate's, on the bare faces that join."}, "search": ["the learned potential PET-MAD, with D3's dispersion, relaxed 32 placings, and has a work of separation of 1.92 J/m² for this one", "IrO₂ ends, before relaxing and in one cell of its face, in O₂, Ir₂ at 0.8 Å, O₂ at 1.6 Å, O₂ at 2.6 Å", "NiGe ends, before relaxing and in one cell of its face, in Ge₂, Ni₂ at 0.8 Å, Ni₂ at 1.2 Å, Ge₂ at 2.0 Å"], "other_endings": [], "bonding": "shortest distance across 1.80 Å (Ge–O, the film's atom first); contacts within 1.17 times their covalent radii and 0.7 Å of both atoms' shortest: Ge–O 4.1 per nm² at 1.80–1.96 Å, Ni–O 6.8 per nm² at 1.96–2.17 Å, Ge–Ir 5.4 per nm² at 2.33–2.99 Å, Ni–Ir 1.4 per nm² at 2.71 Å", "structure": {"cell_A": [[0.0, 5.474, 0.0], [-13.41, 0.0, 0.0], [0.0, 0.0, 38.4]], "symbols": "O O Ir Ir O O O O Ir Ir O O O O Ir Ir O O O O Ir Ir O O O O Ir Ir O O O O Ir Ir O O O O Ir Ir O O O O Ir Ir O O O O Ir Ir O O O O Ir Ir O O O O Ir Ir O O O O Ir Ir O O O O Ir Ir O O O O Ir Ir O O O O Ir Ir O O Ge Ge Ni Ni Ni Ni Ge Ge Ge Ge Ni Ni Ni Ni Ge Ge Ge Ge Ni Ni Ni Ni Ge Ge Ge Ge Ni Ni Ni Ni Ge Ge Ge Ge Ni Ni Ni Ni Ge Ge Ge Ge Ni Ni Ni Ni Ge Ge Ge Ge Ni Ni Ni Ni Ge Ge Ge Ge Ni Ni Ni Ni Ge Ge", "substrate_atoms": 90, "positions_from_the_learned_potential_A": [[-7.57, 0.69, 7.42], [-8.08, 3.43, 7.42], [-8.83, 1.89, 8.22], [-6.82, 4.62, 8.22], [-5.84, 2.98, 8.99], [-5.34, 0.24, 8.99], [-7.53, 4.37, 10.03], [-8.11, 1.63, 10.03], [-8.96, 0.0, 10.78], [-6.69, 2.74, 10.78], [-5.86, 1.12, 11.59], [-5.32, 3.85, 11.59], [-7.56, 2.52, 12.58], [-8.09, 5.26, 12.58], [-8.94, 3.65, 13.38], [-6.71, 0.91, 13.38], [-5.84, 4.77, 14.2], [-5.34, 2.04, 14.18], [-7.56, 0.68, 15.16], [-8.06, 3.42, 15.16], [-8.93, 1.82, 15.95], [-6.7, 4.56, 16.0], [-5.82, 2.98, 16.79], [-5.38, 0.26, 16.79], [-7.61, 4.34, 17.77], [-8.11, 1.58, 17.74], [-9.0, 5.45, 18.58], [-6.81, 2.75, 18.64], [-5.61, 1.37, 19.6], [-5.41, 3.91, 19.54], [-3.1, 0.69, 7.42], [-3.61, 3.43, 7.42], [-4.36, 1.89, 8.22], [-2.35, 4.62, 8.22], [-1.37, 2.98, 8.99], [-0.87, 0.24, 8.99], [-3.06, 4.37, 10.03], [-3.64, 1.63, 10.03], [-4.49, 0.0, 10.78], [-2.22, 2.74, 10.78], [-1.39, 1.12, 11.59], [-0.85, 3.85, 11.59], [-3.09, 2.52, 12.58], [-3.62, 5.26, 12.58], [-4.47, 3.65, 13.38], [-2.24, 0.91, 13.38], [-1.38, 4.77, 14.18], [-0.86, 2.03, 14.18], [-3.12, 0.7, 15.16], [-3.6, 3.43, 15.16], [-4.49, 1.83, 15.97], [-2.24, 4.57, 15.97], [-1.32, 3.01, 16.74], [-0.87, 0.25, 16.76], [-3.13, 4.36, 17.75], [-3.59, 1.59, 17.71], [-4.44, 0.04, 18.63], [-2.31, 2.81, 18.57], [-1.45, 1.13, 19.28], [-0.89, 3.93, 19.44], [-12.04, 0.69, 7.42], [-12.55, 3.43, 7.42], [-13.3, 1.89, 8.22], [-11.29, 4.62, 8.22], [-10.31, 2.98, 8.99], [-9.81, 0.24, 8.99], [-12.0, 4.37, 10.03], [-12.58, 1.63, 10.03], [-0.02, 0.0, 10.78], [-11.16, 2.74, 10.78], [-10.33, 1.12, 11.59], [-9.79, 3.85, 11.59], [-12.03, 2.52, 12.58], [-12.56, 5.26, 12.58], [0.0, 3.65, 13.38], [-11.18, 0.91, 13.38], [-10.32, 4.77, 14.17], [-9.78, 2.02, 14.16], [-12.03, 0.69, 15.17], [-12.54, 3.43, 15.15], [-13.4, 1.84, 15.97], [-11.17, 4.55, 15.96], [-10.3, 2.95, 16.68], [-9.79, 0.22, 16.73], [-12.0, 4.32, 17.77], [-12.55, 1.6, 17.75], [-0.01, 5.44, 18.54], [-11.17, 2.71, 18.56], [-10.47, 1.0, 19.34], [-9.79, 3.84, 19.42], [-12.97, 5.36, 30.97], [-2.91, 4.6, 30.98], [-4.26, 0.83, 30.15], [-0.91, 3.66, 30.15], [-1.57, 0.79, 29.91], [-4.92, 3.7, 29.91], [-12.99, 1.92, 29.3], [-2.94, 2.56, 29.3], [-4.78, 5.28, 28.14], [-1.43, 4.68, 28.14], [-2.81, 0.93, 27.44], [-6.16, 3.55, 27.44], [-0.03, 0.88, 27.12], [-3.39, 3.61, 27.12], [-4.77, 1.93, 26.31], [-1.42, 2.56, 26.31], [-3.15, 5.3, 25.37], [-13.15, 4.68, 25.37], [-1.12, 0.89, 24.57], [-4.54, 3.61, 24.56], [-5.13, 0.85, 24.18], [-1.75, 3.64, 24.31], [-3.14, 1.92, 23.62], [-13.16, 2.63, 23.52], [-1.57, 5.21, 22.55], [-4.91, 4.61, 22.42], [-6.17, 0.96, 21.63], [-2.92, 3.47, 21.89], [-3.57, 0.82, 21.63], [-0.31, 3.65, 21.38], [-1.49, 1.7, 20.99], [-4.18, 2.61, 20.15], [-6.26, 5.36, 30.97], [-9.62, 4.6, 30.98], [-10.96, 0.83, 30.15], [-7.61, 3.66, 30.15], [-8.28, 0.79, 29.91], [-11.63, 3.7, 29.91], [-6.29, 1.92, 29.3], [-9.64, 2.56, 29.3], [-11.49, 5.28, 28.14], [-8.13, 4.68, 28.14], [-9.51, 0.93, 27.44], [-12.87, 3.55, 27.44], [-6.74, 0.88, 27.12], [-10.09, 3.61, 27.12], [-11.48, 1.93, 26.31], [-8.13, 2.56, 26.31], [-9.81, 5.32, 25.32], [-6.52, 4.67, 25.32], [-7.85, 0.91, 24.46], [-11.19, 3.61, 24.53], [-11.77, 0.85, 24.24], [-8.46, 3.65, 24.18], [-9.82, 1.96, 23.36], [-6.49, 2.59, 23.31], [-8.13, 5.28, 22.3], [-11.47, 4.67, 22.38], [-12.96, 0.88, 21.94], [-9.56, 3.62, 21.45], [-10.17, 0.95, 21.3], [-6.75, 3.73, 21.19], [-8.11, 1.92, 20.57], [-11.82, 2.56, 20.8]], "relaxed_positions_A": [[-7.57, 0.69, 7.42], [-8.08, 3.43, 7.42], [-8.83, 1.89, 8.22], [-6.82, 4.62, 8.22], [-5.84, 2.98, 8.99], [-5.34, 0.24, 8.99], [-7.53, 4.37, 10.03], [-8.11, 1.63, 10.03], [-8.96, 0.0, 10.78], [-6.69, 2.74, 10.78], [-5.86, 1.12, 11.59], [-5.32, 3.85, 11.59], [-7.56, 2.52, 12.58], [-8.09, 5.26, 12.58], [-8.94, 3.65, 13.38], [-6.71, 0.91, 13.38], [-5.84, 4.78, 14.19], [-5.34, 2.05, 14.18], [-7.55, 0.69, 15.16], [-8.07, 3.43, 15.15], [-8.92, 1.83, 15.94], [-6.7, 4.56, 15.99], [-5.83, 2.97, 16.8], [-5.36, 0.24, 16.78], [-7.61, 4.35, 17.75], [-8.1, 1.59, 17.73], [-9.0, 5.47, 18.54], [-6.8, 2.77, 18.64], [-5.6, 1.4, 19.57], [-5.4, 3.94, 19.52], [-3.1, 0.69, 7.42], [-3.61, 3.43, 7.42], [-4.36, 1.89, 8.22], [-2.35, 4.62, 8.22], [-1.37, 2.98, 8.99], [-0.87, 0.24, 8.99], [-3.06, 4.37, 10.03], [-3.64, 1.63, 10.03], [-4.49, 0.0, 10.78], [-2.22, 2.74, 10.78], [-1.39, 1.12, 11.59], [-0.85, 3.85, 11.59], [-3.09, 2.52, 12.58], [-3.62, 5.26, 12.58], [-4.47, 3.65, 13.38], [-2.24, 0.91, 13.38], [-1.38, 4.77, 14.18], [-0.85, 2.04, 14.18], [-3.11, 0.7, 15.15], [-3.61, 3.43, 15.15], [-4.49, 1.83, 15.96], [-2.24, 4.57, 15.96], [-1.3, 3.02, 16.75], [-0.85, 0.24, 16.75], [-3.13, 4.38, 17.74], [-3.58, 1.59, 17.69], [-4.43, 0.06, 18.63], [-2.33, 2.82, 18.56], [-1.45, 1.15, 19.29], [-0.91, 3.95, 19.41], [-12.04, 0.69, 7.42], [-12.55, 3.43, 7.42], [-13.3, 1.89, 8.22], [-11.29, 4.62, 8.22], [-10.31, 2.98, 8.99], [-9.81, 0.24, 8.99], [-12.0, 4.37, 10.03], [-12.58, 1.63, 10.03], [-0.02, 0.0, 10.78], [-11.16, 2.74, 10.78], [-10.33, 1.12, 11.59], [-9.79, 3.85, 11.59], [-12.03, 2.52, 12.58], [-12.56, 5.26, 12.58], [0.0, 3.65, 13.38], [-11.18, 0.91, 13.38], [-10.32, 4.77, 14.17], [-9.78, 2.03, 14.16], [-12.03, 0.69, 15.17], [-12.54, 3.43, 15.15], [-13.4, 1.84, 15.97], [-11.17, 4.55, 15.96], [-10.3, 2.94, 16.67], [-9.78, 0.21, 16.71], [-12.01, 4.34, 17.77], [-12.56, 1.61, 17.76], [-0.01, 5.45, 18.55], [-11.18, 2.73, 18.57], [-10.41, 1.06, 19.34], [-9.8, 3.89, 19.38], [-12.97, 5.37, 31.0], [-2.91, 4.62, 31.01], [-4.26, 0.85, 30.18], [-0.91, 3.67, 30.18], [-1.57, 0.8, 29.94], [-4.92, 3.72, 29.94], [-12.99, 1.94, 29.33], [-2.93, 2.58, 29.33], [-4.78, 5.3, 28.17], [-1.42, 4.7, 28.17], [-2.81, 0.95, 27.47], [-6.16, 3.57, 27.47], [-0.03, 0.89, 27.15], [-3.38, 3.63, 27.15], [-4.77, 1.94, 26.34], [-1.42, 2.58, 26.34], [-3.15, 5.31, 25.39], [-13.16, 4.7, 25.38], [-1.14, 0.92, 24.58], [-4.56, 3.62, 24.6], [-5.14, 0.86, 24.23], [-1.77, 3.66, 24.33], [-3.16, 1.93, 23.63], [-13.17, 2.66, 23.51], [-1.54, 5.23, 22.56], [-4.93, 4.6, 22.45], [-6.16, 0.96, 21.63], [-2.93, 3.5, 21.9], [-3.56, 0.8, 21.64], [-0.34, 3.69, 21.31], [-1.51, 1.71, 21.0], [-4.17, 2.61, 20.16], [-6.26, 5.37, 31.0], [-9.62, 4.62, 31.01], [-10.96, 0.85, 30.18], [-7.61, 3.67, 30.18], [-8.27, 0.8, 29.94], [-11.63, 3.72, 29.94], [-6.29, 1.94, 29.33], [-9.64, 2.58, 29.33], [-11.49, 5.3, 28.17], [-8.13, 4.7, 28.17], [-9.51, 0.95, 27.47], [-12.87, 3.57, 27.47], [-6.74, 0.89, 27.15], [-10.09, 3.63, 27.15], [-11.47, 1.94, 26.34], [-8.12, 2.58, 26.34], [-9.83, 5.34, 25.33], [-6.53, 4.69, 25.35], [-7.87, 0.93, 24.48], [-11.21, 3.62, 24.54], [-11.78, 0.87, 24.26], [-8.46, 3.68, 24.21], [-9.82, 1.99, 23.37], [-6.5, 2.58, 23.3], [-8.13, 5.29, 22.29], [-11.47, 4.71, 22.37], [-12.95, 0.91, 21.92], [-9.56, 3.64, 21.4], [-10.16, 1.0, 21.28], [-6.74, 3.76, 21.16], [-8.08, 1.95, 20.61], [-11.8, 2.62, 20.82]], "largest_force_eV_per_A": 0.022}, "run_times": ["structure search with the learned potential PET-MAD and D3 (154 atoms): 388 s on 16 vCPUs (AMD EPYC).", "r²SCAN+rVV10 relaxation of a slab in our DFT code, 3 runs (64 to 154 atoms): 91 to 416 s each on 16 vCPUs (AMD EPYC, Intel Xeon).", "r²SCAN+rVV10 single point of a slab in our DFT code (154 atoms): 200 s on 60 vCPUs (AMD EPYC).", "r²SCAN+rVV10 single point of a slab in our DFT code, 2 runs (64 to 90 atoms): 79 to 81 s each on 16 vCPUs (AMD EPYC)."]}